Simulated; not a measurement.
{"formula": "La3Rh2AgIn3", "space_group": "P-62m", "property": "electric field gradients and quadrupole couplings", "method": {"name": "r²SCAN", "program": "dft", "known_error": "In our tests on 74 crystals, 83 quadrupole couplings of various elements lay typically 10% from the measured ones, and within 25% four times in five, though small ones can be far off."}, "notes": ["The gradients are for atoms at rest. Vzz is the tensor's principal value of largest size. A coupling is the size of eQVzz/h, for the isotope's tabulated quadrupole moment Q (Stone, IAEA, INDC(NDS)-0833, 2021).", "Spin–orbit coupling is left out, which can move the gradients at and beside In. In our tests it moved some heavy elements' by next to nothing, and Bi's in Bi₂Se₃ by over half."], "caution": "Some of these results are doubtful; see the notes after them.", "structure": {"cell": {"a": 7.696, "c": 4.211}, "sites": [["La", "3f", 0.4211, 0, 0], ["Rh", "2d", "1/3", "2/3", 0.5], ["Ag", "1a", 0, 0, 0], ["In", "3g", 0.7471, 0, 0.5]], "relaxed_in": "r²SCAN", "starting_structure": "a calculated one from the Open Quantum Materials Database"}, "values": {"sites": {"La": {"Vzz_1e21_V_per_m2": -8.27, "asymmetry": 0.51, "isotope": "139La", "quadrupole_coupling_size_MHz": 41.2, "highest_NQR_line_MHz": 8.59}, "Rh": {"Vzz_1e21_V_per_m2": 13.0, "asymmetry": 0.0}, "Ag": {"Vzz_1e21_V_per_m2": null}, "In": {"Vzz_1e21_V_per_m2": -3.33, "asymmetry": 0.86, "Vzz_axis": "at right angles to c", "isotope": "115In", "quadrupole_coupling_size_MHz": 62.1, "highest_NQR_line_MHz": 9.7}}}, "ground_state": {"method": "r²SCAN", "program": "dft", "energy_above_hull_meV_per_atom": 18, "magnetic_order": "none"}, "notes_on_the_results": {"notes": ["In 10²¹ V/m², Vzz comes out as +0.07 (asymmetry 0.00) at Ag. That isn't given as a value, since it changes much with the k-points.", "At In, a coarser mesh of k-points changes the gradient by 8%.", "By Löwdin's projections, In's p orbital along the axis of Vzz holds 0.76 electrons, and the two across it 0.74 each on average. These counts move charge from anions to cations, so they compare only between sites with like neighbours, and to about 0.03 electron. In our tests an imbalance of under 0.2 electron followed the gradient poorly.", "At La and Rh, a coarser mesh of k-points may change the gradient by up to a quarter, or by 0.04 × 10²¹ V/m² where it is small.", "Where the asymmetry is near 1, Vzz's sign and axis say little."]}, "run_times": {"this_property": ["r²SCAN single point with electric field gradients (9 atoms, 2,299 k-points): 24 s on 16 vCPUs (AMD EPYC).", "r²SCAN single point with electric field gradients (9 atoms, 1,215 k-points): 60 s on 4 vCPUs (AMD EPYC).", "r²SCAN single point (9 atoms, 588 k-points): 49 s on 4 vCPUs (AMD EPYC).", "Together these used 14 vCPU-minutes."]}}